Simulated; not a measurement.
{"fragment": "AlCl2", "formula": "AlCl2", "face": "Ru(0001)", "about": "Part of a network of reactions for the thermal atomic layer deposition of Ru on itself. The slab was cut from the crystal at rev-vdW-DF2's lattice (a = 2.711, c = 4.276 Å), and is 6.4 Å thick, with its lowest 50% of atoms held. In rev-vdW-DF2's tests of this slab with Cl, CO and an adatom, a finer k-mesh than the energies' moved an energy of adsorption by up to 0.01 eV (0.5%), a wider cell (where the site was the same) by 0.01 eV (0.6%), and more held layers by 0.07 eV (3.3%), where the percentages are of those energies' mean size.", "method": "Plane-wave PAW DFT. rev-vdW-DF2 made the structures and vibrations, from starts that learned potentials proposed, and r²SCAN+rVV10, optB88-vdW and RPBE are single points on those structures. optB88-vdW is close kin to rev-vdW-DF2, so their agreement shows little, and RPBE has no dispersion, so it binds large fragments too weakly. A star marks what is adsorbed. Each fragment is alone in its cell on a clean face, where a film that grows is crowded and rough. Energies are electronic, with no zero-point energy unless they say so. The slab is Ru64, with its lowest 32 atoms held, in a cell of 1.02 nm² by 22.5 Å, with a dipole correction. Its k-mesh is 2×2 shifted for structures and 3×3 shifted for energies, which are extrapolated from a Gaussian smearing of 0.2 eV. Each energy had a search for lower electronic states. rev-vdW-DF2's also tested for a magnet, and the other methods have spin only where it found one. Free molecules and solids were relaxed in rev-vdW-DF2 too, in cells and meshes of their own, and each method has one cutoff for them and the slab. Atoms count as bonded within 1.22 times the sum of their covalent radii plus 0.1 Å, and hollows of different stacking aren't told apart. Wavenumbers are with the slab held still, so by the reduced mass the stretch of a bond to one of its atoms is too low, by up to about half where that atom is much the lighter.", "search": "The learned potential PET-MAD relaxed 112 starts, which were made by docking it at random sites. It then tried 64 changes to the lowest. Another learned potential relaxed 144 more starts. DFT relaxed 5 of the proposed structures.", "known_errors": ["Against 9 binding energies of H, O and small molecules on Ru, Rh and Ir, derived from measurements, the mean absolute error was 0.33 eV (29% of the mean size) in rev-vdW-DF2, 0.49 (43%) in r²SCAN+rVV10, 0.33 (29%) in optB88-vdW and 0.29 (25%) in RPBE. In rev-vdW-DF2, all of them were too strong. RPBE's error is mostly that of NH₃ and two alkanes, which it binds too weakly or not at all. In rev-vdW-DF2, 7 differences between them of over 0.2 eV (0.61 on average) were 25% off, and 100% had the right sign. So rev-vdW-DF2 missed our pass mark (0.2 eV and 25%, with differences under 50% off and 85% right in sign). Trends between faces are barely tested. No measured case had a halogen, a precursor or a large ligand, or was on Mo or a compound.", "In all 26 whole reactions that were checked against tabulated enthalpies (of metal halides, carbonyls and RuO₄), all four methods put the way from the gaseous precursor to the film too far uphill, by a mean 1.6 to 1.9 eV a molecule (47% to 57% of the mean size). Their spread doesn't show this error, and how it's shared among the steps is unknown.", "A random 75 early fragments were searched again, about three times as hard and from another seed. In rev-vdW-DF2 that found a state over 0.1 eV lower (3% of a mean formation energy) in 6 of them, by at most 0.8 eV. The larger ones among them had had about 50 to 65 starts on PET-MAD, where later ones have 112."], "first_starts_that_became_something_else_on_PET-MAD": {"AlCl* + Cl*": 30, "Al* + 2 Cl*": 1}, "formation_energy_eV": {"reaction": "Al(solid) + 2 HCl(g) → AlCl2* + H2(g)", "rev-vdW-DF2": -3.95, "r²SCAN+rVV10": -4.24, "optB88-vdW": -4.15, "RPBE": -3.14, "range": "1.10 eV, 28% of their mean size (0.29 eV without RPBE)", "signs": "agree"}, "in_rev-vdW-DF2": {"bonded": "Al to 3 Ru; Cl to 1 Ru", "bonds_to_the_slab_Å": {"Al1–Ru(s)": [2.54, 2.55, 2.92], "Cl2–Ru(s)": [2.49]}, "own_bonds_Å": {"Al1–Cl2": 2.29, "Al1–Cl3": 2.11}, "bader_charge_e": 0.49, "bader_charges_e": {"Al1": 1.96, "Cl2": -0.67, "Cl3": -0.79}, "work_function_eV": {"clean": 5.3, "with_it": 5.72}, "d_band_centre_of_the_bonded_atoms_when_clean_eV": -1.46, "largest_move_of_a_slab_atom_Å": 0.06, "wavenumbers_cm-1": "37 39 59 84 119 179 200 325 527", "poses_and_their_eV_above_it_on_the_structures_mesh": [["Al to 3 Ru; Cl to 1 Ru", 0.0], ["Al to 3 Ru; Cl to 1 Ru (×2)", 0.16]], "structure_Å": "Al1 0.00 0.00 2.11; Cl2 -0.02 2.25 2.53; Cl3 -0.01 -1.00 3.97; Ru(s) -1.41 -0.32 0.01; Ru(s) 1.40 -0.32 0.01; Ru(s) -0.01 2.07 0.05"}, "doubts": ["Some of these results are doubtful; see the notes after them."], "notes_on_the_results": {"doubts": ["In DFT 2 of its 5 starts didn't stay whole, and the lowest of those became AlCl* + Cl*, so this minimum may be a high and short-lived one, whose energy is no guide to how strongly the face binds it."]}, "run_times": ["a search for a fragment's poses with the learned potential PET-MAD (67 atoms): 375 s on 16 vCPUs (AMD EPYC).", "relaxations with a learned potential, and not DFT (67 atoms): 11 s on one shared H100.", "rev-vdW-DF2 relaxation of a slab, 6 runs (64 to 67 atoms): 29 to 243 s each on 16 vCPUs (AMD EPYC, Intel Xeon).", "rev-vdW-DF2 single point on a slab, with a search for lower electronic states, 3 runs (64 to 67 atoms): 16 to 348 s each on 16 vCPUs (AMD EPYC, Intel Xeon).", "r²SCAN+rVV10 single point on a slab, with a search for lower electronic states, 2 runs (64 to 67 atoms): 130 to 262 s each on 16 vCPUs (AMD EPYC, Intel Xeon).", "optB88-vdW single point on a slab, with a search for lower electronic states, 2 runs (64 to 67 atoms): 32 to 44 s each on 16 vCPUs (AMD EPYC).", "RPBE single point on a slab, with a search for lower electronic states, 2 runs (64 to 67 atoms): 24 to 54 s each on 16 vCPUs (AMD EPYC, Intel Xeon).", "rev-vdW-DF2 force constants of an adsorbate by finite differences in the DFT code (67 atoms): 232 s on 16 vCPUs (AMD EPYC)."]}